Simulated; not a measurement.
{"formula": "MgBeSe2", "space_group": "I-42d", "property": "point defect", "of": {"defect": "Se vacancy"}, "method": {"name": "r²SCAN supercell at one k-point, searched from several starting structures in PBEsol, corrected for its size, and set against HSE06's band edges", "program": "VASP 6.6.1, with our DFT code for the band edges and the permittivity, and pydefect 0.10.1 for the correction", "known_error": "Seven anion vacancies' levels were 0.6 eV from measured ones on average; formation energies were 0.5 eV off for Schottky and Frenkel pairs, nearly all in halides, and a like calculation of neutral oxygen vacancies was 0.8 eV off."}, "notes": ["Charges from +2 to −4 were calculated, in a supercell of 48 atoms whose images lie 10.4 Å apart. There, at one mean-value k-point, away from Γ, VASP relaxed 20 defect structures with PBEsol, and then, with r²SCAN, the best at each charge that the defect held. A relaxation stops, often at its first step in the second functional, once it is predicted to gain under 4 meV more in the first or 8 meV in the second, and that gain is counted. One that runs out of steps may have up to 50 meV left. The size correction (after Kumagai and Oba) uses a static permittivity of 7.5 to 7.7 by axis.", "The remaining notes are on the crystal's structure and ground state.", "The gap in r²SCAN is typically 20 to 30% too narrow, by our tests."], "caution": "Some of these results are doubtful; see the notes after them.", "values": {"host_band_gap_eV": 3.65, "stable_charges": [2, 1, 0, -2], "further_charges_may_be_stable": true, "transition_levels": [{"charges": "+2/+1", "above_valence_band_eV": 1.77, "below_conduction_band_eV": 1.88}, {"charges": "+1/0", "above_valence_band_eV": 2.05, "below_conduction_band_eV": 1.6}, {"charges": "0/-2", "above_valence_band_eV": 3.63, "below_conduction_band_eV": 0.02}], "formation_energy_with_fermi_level_at_valence_band_top_eV": {"+2": -1.11, "+1": 0.66, "0": 2.7, "-1": 6.33, "-2": 9.96, "-3": 14.56}, "formation_energy_with_fermi_level_in_mid_gap_eV": 2.48, "growth_for_these_energies": {"favours_the_defect": "most", "chemical_potentials_from_elements_at_0_K_eV": {"Se": -1.88}, "in_equilibrium_with": ["the phases into which the crystal would decompose, in its place", "elemental Be", "solid BeSe from the Materials Project"]}, "opposite_growth": {"chemical_potentials_from_elements_at_0_K_eV": {"Se": -0.03}, "in_equilibrium_with": ["the phases into which the crystal would decompose, in its place", "solid MgSe from the Materials Project", "solid MgSe₂ from the Materials Project"], "adds_to_formation_energy_eV": 1.84}, "unpaired_electrons": {"+2": 0, "+1": 1, "0": 0, "-2": 0}, "capture_of_a_carrier": {"charge_before": 2, "captures": "electron", "zero_phonon_line_eV": 1.88, "relaxation_energy_eV": 1.04, "mean_phonon_energy_meV": 19, "huang_rhys_factor": 56.1, "classical_barrier_to_nonradiative_capture_eV": 0.17, "emission_peak_if_radiative_eV": 0.84, "emission_width_at_300_K_eV": 0.56}}, "structure": {"cell": {"a": 5.644, "c": 10.715}, "sites": [["Mg", "4a", 0, 0, 0], ["Be", "4b", 0, 0, 0.5], ["Se", "8d", 0.2962, 0.25, 0.125]], "relaxed_in": "r²SCAN", "starting_structure": "a calculated one from the Alexandria database"}, "ground_state": {"method": "r²SCAN", "program": "our DFT code", "energy_above_hull_meV_per_atom": 44, "magnetic_order": "none"}, "notes_on_the_results": {"notes": ["Aligned by the mean electrostatic potential, HSE06's valence-band top lies 0.34 eV below r²SCAN's, and its conduction-band bottom 0.06 eV above r²SCAN's, whose gap is 3.26 eV with the supercell's settings. Unless it is said below, a deep level stays put while those edges move, so its depth changes by that edge's shift.", "The level (0/−2) takes more than one electron at once, but there the charge −1 lies 0.00 eV higher, so near that a negative U isn't shown.", "At a charge of +2, its 2 nearest Be (at first 2.26 Å away) move about 0.6 Å outwards, and its 2 nearest Mg (at first 2.57 Å away) move about 0.55 Å outwards. At a charge of +1, with one unpaired electron and 55% of the atoms' spin on two Mg and two Se, its 2 nearest Be (at first 2.26 Å away) move about 0.5 Å outwards, and its 2 nearest Mg (at first 2.57 Å away) move about 0.15 Å inwards. At a charge of 0, its 2 nearest Be (at first 2.26 Å away) move about 0.15 Å outwards, and its 2 nearest Mg (at first 2.57 Å away) move about 0.5 Å inwards. At a charge of −2, one Be atom nearby moves 1.1 Å, and then has 1 Be at 2.11 Å, 2 Se at 2.27 Å and 2 Mg at 2.89 to 3.02 Å, while one other Be atom moves 1.1 Å.", "These energies put the crystal 44 meV per atom above its competing phases of other formulas, so it is taken as level with them, which narrows the chemical potentials' range or fixes them.", "At a charge of +2 the defect can capture an electron from the conduction-band bottom, which frees 1.88 eV. The atoms then move, by 5.9 amu^½ Å in mass-weighted distance, and give 1.04 eV to phonons, so the emission peaks at 0.84 eV. Of that relaxation, 0.11 eV is the correction for the cell's size, mostly for the ions' polarisation beyond it. The motion and its forces are only those within the cell. By the forces that set off that motion, the phonons' mean energy is 19 meV, and so the Huang–Rhys factor is 56. That makes the band 0.33 eV wide at half its height in the cold, and 0.56 eV at 300 K. The two states' parabolas cross 0.17 eV up, which is the classical barrier to capture without light. Any error in HSE06's gap passes into these energies. Stiff modes rule the phonons' mean energy, so the Huang–Rhys factor is a lower bound. In our tests in GaN, this method's emission peaks were 0.15 to 0.9 eV too low.", "That near the conduction-band bottom, and at so high a charge, (0/−2) may not lie in the gap at all, given the error of the correction for the cell's size.", "With the Fermi level at the valence-band top, the formation energy is 19.73 eV at a charge of −4. By these runs that charge is never stable, and in a larger cell the defect may not keep it.", "With the Fermi level less than 0.56 eV above the valence-band top its energy is below zero, so it would form until it had pushed the Fermi level back.", "At a charge of −3, where it isn't stable, the last carriers may be the band's own, which only so small a cell holds near the defect. The size correction reaches 2.6 eV, so the energy at a charge of −3 is less sure. The level (0/−2) lies inside r²SCAN's own conduction band, and would leave the gap if it moved with that edge to HSE06's. Only the nearest neighbours are listed, so longer bonds may be left out. HSE06 often makes so wide a gap too narrow, by a few tenths of an eV or, in the widest, by over 2 eV, so levels may lie further from one edge or both than is given, and one just inside the true gap may be missed. The edges' error also passes into the formation energies of charged states, and of those with a shallow or localised carrier."]}, "run_times": {"this_property": ["Our DFT code, r²SCAN single point (8 atoms, 75 k-points): 3 s on 4 vCPUs (Intel Xeon 6975P-C).", "Our DFT code, HSE06 single point with band energies (8 atoms, 32 k-points, bands at 1 k-point): 23 s on 16 vCPUs (AMD EPYC).", "Our DFT code, r²SCAN single point with band energies (8 atoms, 5×5×5 k-mesh, bands at 4 k-points): 10 s on 4 vCPUs (AMD EPYC).", "Our DFT code, r²SCAN DFPT Γ-point phonons, permittivity and Born charges with their ground state (8 atoms, 75 k-points, further k-points of its own for the field's response): 20 s on 16 vCPUs (AMD EPYC).", "pydefect, finite-size charge corrections, 24 runs: 2 to 4 s each on 4 vCPUs (AMD EPYC), summing to 68 s.", "Its runs, timed or not, include those on the perfect crystal, and any on an element, but not those behind its hull of competing phases."]}}